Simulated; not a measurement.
{"series": "added H (2 for each (1×1) cell), on bare bcc (110) faces of the class: metal", "what_changes": "the material, and with it the slab's cell and thickness", "about": "These values are gathered from the members' own records, and the series may have further members that aren't given here. A pair of members is compared in the methods that have both. The methods disagree on it if two put it in opposite orders, each by more than any stated margin, and it's otherwise too close to tell if one is within that margin. Signs are counted likewise. A percentage is null where the mean size is within the margin. Agreement between methods doesn't show that they're right.", "quantities": [{"quantity": "the mean energy of 1/2 H₂(g) → H(surface), in eV", "methods_and_checks": ["r²SCAN+rVV10, on the lowest structures that a search on learned potentials and DFT's relaxations found. A mean or a change counts from the starting surface. RPBE and rev-vdW-DF2 are single points on the r²SCAN+rVV10 structures and lattice, and of those only rev-vdW-DF2 has dispersion. The cell keeps the untreated lattice, so a modified layer can be strained. Energies have no zero-point, thermal or spin–orbit terms, and none is a barrier. Against measurements, r²SCAN+rVV10 overbound atoms on metals by a mean 12% of their bonds (28% for halogens), where RPBE erred by 5%, and its shifts of levels were off by 38%. Both missed our marks."], "members": [{"member": "bare Mo(110), at 28.6 per nm²", "note": "Back bonds broken in the cell: 4. Added atoms that lie beneath a neighbour: 4. Atoms other than H, N, O, S and halogens that lie over 1.2 Å from the starting places that they best match: 1 Mo (up to 1.5 Å). DFT also reached a lower structure, which doesn't count, as there added atoms have paired up. The lowest that doesn't count lies 0.07 eV a cell below this one (under 1% of the first reaction's size).", "r²SCAN+rVV10": -0.36, "RPBE": -0.15, "rev-vdW-DF2": -0.29}, {"member": "bare Nb(110), at 26.1 per nm²", "note": "Back bonds broken in the cell: 0. Added atoms that lie beneath a neighbour: 12.", "r²SCAN+rVV10": -0.82, "RPBE": -0.55, "rev-vdW-DF2": -0.67}, {"member": "bare W(110), at 28.3 per nm²", "note": "The added atoms lie on the surface, and break none of its back bonds.", "r²SCAN+rVV10": -0.42, "RPBE": -0.2, "rev-vdW-DF2": -0.33}], "agreement": {"margin": 0.03, "all methods": {"on_each_member's_sign": {"agree": 3, "disagree": 0}, "on_each_pair's_order": {"agree": 3, "disagree": 0}}, "RPBE against r²SCAN+rVV10": {"on_each_member's_sign": {"agree": 3, "disagree": 0}, "on_each_pair's_order": {"agree": 3, "disagree": 0}, "mean_difference": 0.233, "mean_absolute_difference_as_percent_of_the_mean_size": 43.7, "mean_absolute_difference_in_changes_between_members_as_percent_of_their_mean_size": 13.0}, "rev-vdW-DF2 against r²SCAN+rVV10": {"on_each_member's_sign": {"agree": 3, "disagree": 0}, "on_each_pair's_order": {"agree": 3, "disagree": 0}, "mean_difference": 0.103, "mean_absolute_difference_as_percent_of_the_mean_size": 19.4, "mean_absolute_difference_in_changes_between_members_as_percent_of_their_mean_size": 17.4}}}, {"quantity": "the change of the work function, in eV", "methods_and_checks": [{"for": ["bare Mo(110), at 28.6 per nm²", "bare Nb(110), at 26.1 per nm²"], "about": "r²SCAN+rVV10, on the lowest structures that a search on learned potentials and DFT's relaxations found. A mean or a change counts from the starting surface. RPBE and rev-vdW-DF2 are single points on the r²SCAN+rVV10 structures and lattice, and of those only rev-vdW-DF2 has dispersion. The cell keeps the untreated lattice, so a modified layer can be strained. Energies have no zero-point, thermal or spin–orbit terms, and none is a barrier. Against measurements, r²SCAN+rVV10 overbound atoms on metals by a mean 12% of their bonds (28% for halogens), where RPBE erred by 5%, and its shifts of levels were off by 38%. Both missed our marks. A rebuilt layer's shift of levels depends on the structure that its search ended in, which all the methods share. In 76 such layers a second search moved it by a mean 22% (0.24 eV) in r²SCAN+rVV10, and by up to 2 eV, with a change of sign. It moved 78 plain overlayers' shifts by a mean 4%, and seven of those by 0.05 to 0.5 eV."}, {"for": ["bare W(110), at 28.3 per nm²"], "about": "r²SCAN+rVV10, on the lowest structures that a search on learned potentials and DFT's relaxations found. A mean or a change counts from the starting surface. RPBE and rev-vdW-DF2 are single points on the r²SCAN+rVV10 structures and lattice, and of those only rev-vdW-DF2 has dispersion. The cell keeps the untreated lattice, so a modified layer can be strained. Energies have no zero-point, thermal or spin–orbit terms, and none is a barrier. Against measurements, r²SCAN+rVV10 overbound atoms on metals by a mean 12% of their bonds (28% for halogens), where RPBE erred by 5%, and its shifts of levels were off by 38%. Both missed our marks."}], "members": [{"member": "bare Mo(110), at 28.6 per nm²", "r²SCAN+rVV10": 0.46, "RPBE": 0.55, "rev-vdW-DF2": 0.44}, {"member": "bare Nb(110), at 26.1 per nm²", "r²SCAN+rVV10": -0.29, "RPBE": -0.19, "rev-vdW-DF2": -0.16}, {"member": "bare W(110), at 28.3 per nm²", "r²SCAN+rVV10": -0.5, "RPBE": -0.39, "rev-vdW-DF2": -0.44}], "agreement": {"margin": 0.03, "all methods": {"on_each_member's_sign": {"agree": 3, "disagree": 0}, "on_each_pair's_order": {"agree": 3, "disagree": 0}}, "RPBE against r²SCAN+rVV10": {"on_each_member's_sign": {"agree": 3, "disagree": 0}, "on_each_pair's_order": {"agree": 3, "disagree": 0}, "mean_difference": 0.1, "mean_absolute_difference_as_percent_of_the_mean_size": 24.0, "mean_absolute_difference_in_changes_between_members_as_percent_of_their_mean_size": 2.1}, "rev-vdW-DF2 against r²SCAN+rVV10": {"on_each_member's_sign": {"agree": 3, "disagree": 0}, "on_each_pair's_order": {"agree": 3, "disagree": 0}, "mean_difference": 0.0567, "mean_absolute_difference_as_percent_of_the_mean_size": 16.8, "mean_absolute_difference_in_changes_between_members_as_percent_of_their_mean_size": 15.6}}}]}